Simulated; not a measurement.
{"formula": "Np2VCl8", "space_group": "C2/m", "property": "relaxed structure and formation energy", "method": {"name": "r²SCAN+U+rVV10 (U = 1 eV on V)", "program": "dft", "known_error": "On oxides and halides with a U in our tests, it missed measured formation enthalpies by 0.03 eV per atom and volumes by 2% on average."}, "notes": ["A learned potential took the relaxation's first steps, and DFT finished it. No distortion of lower symmetry was looked for, except any that an order of spins or orbitals brings, so the crystal may be unstable against one.", "The values with spin–orbit coupling rest on a further run, with no atom moved and the spins started along c. All the others leave it out. With Pa to Cm we haven't tested the coupling's effect on the formation energy against measurement, and it can differ much between functionals and between programs.", "The hull is built from a list of measured and predicted phases of these elements, in the same method. Most of those were relaxed by a learned potential and then loosely by DFT, which in a few left the potential's cell as it was.", "The energies of the metals with a U, and of O₂, F₂ and Cl₂, each have a shift that is fitted to measured formation enthalpies.", "A label such as Cl1 counts that element's sites, in the structure's order.", "The formation energy is relative to α-Np, V's fitted energy and Cl₂'s fitted energy.", "Our list of phases has no other structure of this formula, so none was compared.", "A partly filled 5f shell has several states in r²SCAN, and a calculation can end in one that is up to 0.1 eV per atom above the lowest, with another gap and another ranking of the magnetic orders.", "The moments on neptunium are the spins alone, without the orbital moment, which opposes the spin and is usually as large or larger. The real moments on neptunium, and their order, may be quite different, or they may vanish.", "Neptunium has no stable isotope, so this crystal is radioactive.", "With spin–orbit coupling a gap in r²SCAN+U+rVV10 is usually too narrow, so it needn't be nearer the real one than the gap without.", "r²SCAN+U+rVV10 can choose the wrong magnetic order, or give one to a crystal that really has none."], "caution": "Some of these results are doubtful; see the notes after them.", "structure": {"cell": {"a": 19.683, "b": 3.904, "c": 7.252, "beta": 94.84}, "sites": [["Np", "4i", 0.3453, 0, 0.6777], ["V", "2a", 0, 0, 0], ["Cl", "4i", 0.1027, 0, 0.5297], ["Cl", "4i", 0.1267, 0, 0.0274], ["Cl", "4i", 0.2608, 0, 0.3111], ["Cl", "4i", 0.4916, 0, 0.777]], "relaxed_in": "r²SCAN+U+rVV10 (U = 1 eV on V)", "before_relaxation": {"source": "a calculated one from the Alexandria database", "space_group": "C2/m", "cell": {"a": 20.871, "b": 3.841, "c": 8.035, "beta": 102.01}, "sites": [["Np", "4i", 0.3476, 0, 0.6641], ["V", "2a", 0, 0, 0], ["Cl", "4i", 0.1071, 0, 0.5197], ["Cl", "4i", 0.1199, 0, 0.0611], ["Cl", "4i", 0.2535, 0, 0.3309], ["Cl", "4i", 0.4922, 0, 0.7956]]}}, "values": {"formation_energy_eV_per_atom": -2.173, "energy_above_hull_meV_per_atom": 51, "band_gap_eV": 1.76, "gap_is_direct": false, "least_direct_gap_eV": 1.78, "density_g_per_cm3": 4.84, "volume_Å3_per_atom": 25.24, "magnetic_order": "ferrimagnetic", "kind_of_order_is_decided_in_this_method": false, "net_moment_μB_per_formula_unit": 5.0, "formation_energy_with_spin_orbit_eV_per_atom": -2.13, "band_gap_with_spin_orbit_eV": 1.59, "dimensions_of_bonding": 2, "is_polar": false, "nearest_neighbours_Å": {"V–Cl": 2.49, "Np–Cl": 2.72}, "neighbours": {"Np": "8 Cl at 2.72 to 3.02 Å", "V": "6 Cl (2 at 2.49 and 4 at 2.53 Å) [VCl₆ octahedron, angles 79 to 101°]", "Cl1": "2 Np at 2.72 Å (92° apart)", "Cl2": "1 V at 2.49 Å and 2 Np at 2.91 Å", "Cl3": "3 Np (2 at 2.86 and 1 at 3.02 Å)", "Cl4": "2 V at 2.53 Å (101° apart) and 1 Np at 2.91 Å"}, "shortest_distances_of_other_pairs_Å": {"Np–Np": 3.9, "V–V": 3.9}, "lowest_mixture_of_other_formulas": [{"formula": "NpCl3", "space_group": "P6_3/m", "share_of_atoms": 0.727, "formation_energy_eV_per_atom": -2.449, "structure_is_from": "the Materials Project"}, {"formula": "VCl2", "space_group": "P-3m1", "share_of_atoms": 0.273, "formation_energy_eV_per_atom": -1.623, "structure_is_from": "the Materials Project"}], "energy_above_that_mixture_meV_per_atom": 51}, "notes_on_the_results": {"notes": ["Through its 8 Cl, Np shares faces with 2 Np, and edges with 2 Np and 2 V. Through its 6 Cl, V shares edges with 4 Np and 2 V.", "The strongest bonds, judged by their lengths, form layers, and the shortest contact between those is Cl–Cl at 3.53 Å.", "The magnetic order is undecided, since the lowest states are too close to rank with confidence.", "Occupations of the d shells' natural orbitals, out of 1 for each spin, with U = 1 eV on V: V, majority 0.99 × 3, 0.16, 0.15 and minority 0.13, 0.12, 0.03 × 3.", "The band gap is indirect, from the zone-boundary point k = (1, 0, −0.5) to a point near k = (1, 0.18, 0). Both edges of the gap belong to the majority spin. The least direct gap within one spin lies at a point near k = (0.11, 0.16, 0.02). r²SCAN puts the filled 5f levels of neptunium too high and the empty ones too low, so the real gap may be much wider than r²SCAN's, as it was by 1.5 to 2 eV in our tests of three dioxides. Here k is in the reciprocal axes of the conventional cell."]}, "run_times": {"relaxation_and_ground_state": ["The learned potential PET-OMat, first guess at the structure, which DFT may not use (11 atoms): 7 s on 4 vCPUs (AMD EPYC).", "r²SCAN+U+rVV10 single point, 11 runs (spin-polarised): from 30 s (11 atoms, 20 k-points, light settings) to 14 min (22 atoms, 10 k-points, light settings) on 4 vCPUs (Intel Xeon), summing to 36 min.", "r²SCAN+U+rVV10 single point, 15 runs (spin-polarised): from 11 s (11 atoms, 60 k-points, light settings) to 6.5 min (22 atoms, 80 k-points) on 16 vCPUs, summing to 23 min.", "r²SCAN+U+rVV10 relaxation, 7 runs (spin-polarised): from 47 s (11 atoms, 36 k-points, 2 steps) to 11 min (22 atoms, 80 k-points, 6 steps) on 16 vCPUs, summing to 25 min.", "r²SCAN+U+rVV10 relaxation (22 atoms, 80 k-points, spin-polarised, 6 steps): 19 min on 32 vCPUs (Intel Xeon).", "r²SCAN+U+rVV10 single point with band energies, 3 runs (11 atoms, spin-polarised): from 14 s (25 k-points, bands at 18 k-points) to 2.0 min (160 k-points, bands at 85 k-points) on 16 vCPUs, summing to 2.9 min.", "r²SCAN+U+rVV10+SOC single point with band energies, 2 runs (11 atoms, 25 k-points): 1.9 min (bands at 18 k-points) and 9.0 min (with a search for the band edges over many further k-points) on 16 vCPUs (Intel Xeon).", "Together these used 29 vCPU-hours."]}}